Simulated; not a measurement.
{"formula": "C2H6ONCl", "space_group": "P2_1/m", "property": "refractive index and optical absorption", "method": {"name": "r²SCAN+rVV10 by independent particles, moved to HSE06's gap, without excitons, local fields, phonons or spin–orbit coupling", "program": "dft", "known_error": "In our tests on three crystals of molecules or rare-gas atoms the refractive index was 6 to 9% too high, partly because their relaxed cells are denser than the measured ones."}, "notes": ["Local fields, which are strong in a molecule or a molecular ion, would lower the index most along its bonds, and can halve the birefringence, though they hardly changed a carbonate's.", "The onsets rest on HSE06's gap, which is too narrow in such crystals, and leave out excitons, which lower a real edge and so take back much of that error, or reverse it. In our two tests, that gap lay 0.3 and 0.4 eV above the measured edge of absorption.", "Coordinates of k are in the reciprocal axes of the conventional cell.", "The remaining notes are on the crystal's structure and ground state.", "In a crystal of molecules, the gap in r²SCAN+rVV10 was typically 35 to 45% narrower than by G₀W₀ in our tests."], "structure": {"cell": {"a": 5.818, "b": 6.069, "c": 6.217, "beta": 103.84}, "sites": [["C", "2e", 0.1467, 0.25, 0.0353], ["C", "2e", 0.3176, 0.25, 0.8938], ["H", "2e", 0.0871, 0.25, 0.3403], ["H", "2e", 0.3892, 0.25, 0.3285], ["H", "2e", 0.4989, 0.25, 0.9934], ["H", "2e", 0.8783, 0.25, 0.7792], ["H", "4f", 0.2866, 0.1048, 0.7859], ["O", "2e", 0.9197, 0.25, 0.9483], ["N", "2e", 0.2131, 0.25, 0.2495], ["Cl", "2e", 0.7665, 0.25, 0.4701]], "relaxed_in": "r²SCAN+rVV10", "starting_structure": "a measured one from the Crystallography Open Database"}, "values": {"refractive_index_at_long_wavelengths": 1.62, "electronic_permittivity": 2.62, "refractive_index_at_589_nm": 1.64, "refractive_index_at_589_nm_by_polarisation": {"along b": 1.53, "at 15° from a": 1.62, "at 29° from c": 1.75}, "birefringence_at_long_wavelengths": 0.202, "birefringence_at_589_nm": 0.214, "abbe_number": 48, "onset_of_direct_absorption_at_1_per_μm_eV": 5.92, "onset_above_band_gap_eV": 0.16, "onset_of_direct_absorption_at_10_per_μm_eV": 5.95, "direct_absorption_at_589_nm_per_μm": 0, "efficiency_of_an_ideal_solar_cell_0.5_μm_thick_by_direct_absorption_percent": 0.0}, "ground_state": {"method": "r²SCAN+rVV10", "program": "dft", "energy_above_hull_meV_per_atom": 119, "magnetic_order": "none"}, "notes_on_the_results": {"notes": ["Every transition is moved up by 1.03 eV, which makes the least direct gap 5.92 eV, as in HSE06. The band gap in HSE06 is 5.76 eV, and without phonons nothing is absorbed between the two.", "The transition across r²SCAN+rVV10's least direct gap, at a point near k = (0, 0.13, 0), is weak: its Kane energy 2|p|²/m is 0.24 eV, as a mean over polarisations. The first transition at that point whose mean Kane energy is 1 eV or more lies 1.37 eV higher. But absorption is strong just above that gap, so the transition across the least direct gap doesn't describe the edge.", "The polarisations' onsets lie close together: their spread, from where one reaches 1 per μm to where all do, is 0.03 eV.", "Up to 13 eV, the mean ε₂, smoothed by 0.1 eV, has 5 peaks, of which the lowest in energy and the most prominent are 1.5 at 6.5 eV, 1.8 at 7.3 eV, 4.7 at 9.6 eV and 2.9 at 12.1 eV.", "The remaining notes are on the crystal's structure and ground state.", "Its volume ends 7% smaller and its cell's b ends 6% shorter than in the measured structure from which it began. The calculation leaves out thermal and zero-point expansion."]}, "run_times": {"this_property": ["HSE06 single point with band energies (22 atoms, 24 k-points, bands at 7 k-points): 10 s on 16 vCPUs (AMD EPYC).", "r²SCAN+rVV10 single point with independent-particle optics (22 atoms, 90 k-points, 85 bands, k·p interpolation between the k-points): 16 s on 16 vCPUs (AMD EPYC).", "r²SCAN+rVV10 single point with independent-particle optics (22 atoms, 90 k-points, 1 k-point for the optics, 36 empty bands): 9 s on 16 vCPUs (AMD EPYC).", "Together these used 9.3 vCPU-minutes."]}}